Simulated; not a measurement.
{"formula": "LaFe4Al", "space_group": "Cmmm", "property": "magnetic ground state among collinear orders", "method": {"name": "r²SCAN", "program": "dft", "known_error": "On metals of V to Ni other than oxides and halides in our tests, it told rightly whether a magnet has a net moment or is an antiferromagnet in 82 of 96, made strong magnets' net moments 14% too large on average, and gave moments to 13 of 22 that have no magnetic order. Its competing phases and elements may have used any of our builds. Put on one zero, their energies agreed within 0.13 meV per atom in nine of ten, but about one magnetic run in fifty ended in another state."}, "notes": ["The moments are spins alone, and a site's is that within a sphere whose radius is about 0.4 of its atom's shortest bond.", "A label such as Fe1 counts that element's sites, in the structure's order.", "r²SCAN puts the magnetic metals Cr, Fe and Co too low in energy beside many of their compounds, so one that has been made can seem unstable, most of all where that element is among its competing phases.", "Plain r²SCAN's moments in the antiferromagnetic metals that we tested were about right where the measured ones are large, but 1 to 2 μB too high where those are about 2 μB or less. Plain r²SCAN also gives moments, small or large, to many metals that have no magnetic order."], "caution": "Some of these results are doubtful; see the notes after them.", "structure": {"cell": {"a": 5.271, "b": 9.321, "c": 3.998}, "sites": [["La", "2a", 0, 0, 0], ["Fe", "4f", 0.25, 0.25, 0.5], ["Fe", "4i", 0, 0.3202, 0], ["Al", "2c", 0.5, 0, 0.5]], "relaxed_in": "r²SCAN", "starting_structure": "a guess, made by putting other elements into another crystal's structure, and relaxing or resizing it with learned potentials"}, "values": {"magnetic_order": "antiferromagnetic", "kind_of_order_is_decided_in_this_method": true, "net_moment_μB_per_formula_unit": 0.0, "site_moments_μB": {"Fe1": [2.67, -2.67], "Fe2": [2.67, -2.67]}, "list_of_orders": [{"order": "the ground state's order (spins opposed in none of the Fe1–Fe2 pairs at 2.46 Å, none of the Fe1–Fe1 pairs at 2.63 Å and all of the Fe2–Fe2 pairs at 3.38 Å)", "energy_meV_per_magnetic_atom": -2.8}, {"order": "parallel spins", "energy_meV_per_magnetic_atom": 0}, {"order": "spins opposed in half of the Fe1–Fe2 pairs at 2.46 Å, none of the Fe1–Fe1 pairs at 2.63 Å and none of the Fe2–Fe2 pairs at 3.38 Å", "energy_meV_per_magnetic_atom": 141}, {"order": "spins opposed in all of the Fe1–Fe2 pairs at 2.46 Å, none of the Fe1–Fe1 pairs at 2.63 Å and none of the Fe2–Fe2 pairs at 3.38 Å", "energy_meV_per_magnetic_atom": 354}]}, "ground_state": {"method": "r²SCAN", "program": "dft", "energy_above_hull_meV_per_atom": 120}, "notes_on_the_results": {"notes": ["By their coarse meshes of k-points, the list's energies can be several meV off.", "Spins are parallel out to 2.94 Å, and opposed in all of the Fe2–Fe2 pairs at 3.35 Å and in none of the Fe1–Fe1 pairs at 4.00 Å.", "This is the lowest state found from 17 collinear starts. The list's distances and energies, per Fe, are from rougher runs with fewer k-points, on the structure relaxed from parallel spins. With the two compared states relaxed and with the full k-points, this state lies 5.7 meV per Fe below parallel spins. The list leaves out further states, from +166 up."]}}